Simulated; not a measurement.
{"formula": "Ca3Rh4P4", "space_group": "I-43m", "property": "electric field gradients and quadrupole couplings", "method": {"name": "r²SCAN", "program": "dft", "known_error": "In our tests on 74 crystals, 83 quadrupole couplings of various elements lay typically 10% from the measured ones, and within 25% four times in five, though small ones can be far off."}, "notes": ["The gradients are for atoms at rest. Vzz is the tensor's principal value of largest size. A coupling is the size of eQVzz/h, for the isotope's tabulated quadrupole moment Q (Stone, IAEA, INDC(NDS)-0833, 2021)."], "caution": "Some of these results are doubtful; see the notes after them.", "structure": {"cell": {"a": 7.33}, "sites": [["Ca", "6b", 0, 0.5, 0.5], ["Rh", "8c", 0.1456, 0.1456, 0.1456], ["P", "8c", 0.3207, 0.3207, 0.3207]], "relaxed_in": "r²SCAN", "starting_structure": "a calculated one from the Alexandria database"}, "values": {"sites": {"Ca": {"Vzz_1e21_V_per_m2": -6.23, "asymmetry": 0.0, "Vzz_axis": "along ⟨100⟩", "isotope": "43Ca", "quadrupole_coupling_size_MHz": 6.14, "highest_NQR_line_MHz": 1.32}, "Rh": {"Vzz_1e21_V_per_m2": 1.03, "asymmetry": 0.0}, "P": {"Vzz_1e21_V_per_m2": -4.62, "asymmetry": 0.0}}}, "ground_state": {"method": "r²SCAN", "program": "dft", "energy_above_hull_meV_per_atom": 96, "magnetic_order": "none"}, "notes_on_the_results": {"notes": ["Among the atoms of Ca, Vzz lies along 3 different directions.", "At Rh and P, a coarser mesh of k-points may change the gradient by up to a quarter, or by 0.04 × 10²¹ V/m² where it is small.", "The remaining notes are on the crystal's structure and ground state.", "Another structure of this formula, one built by analogy with a form of Nd₃Rh₄P₄, in space group Immm, lies 87 meV per atom below the crystal."]}, "run_times": {"this_property": ["r²SCAN single point with electric field gradients, 2 runs (11 atoms): 14 s (8×8×8 k-mesh) and 19 s (10×10×10 k-mesh) on 4 vCPUs (Intel Xeon)."]}}